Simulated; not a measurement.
{"formula": "SrCaCoF7", "space_group": "Pnma", "property": "band gap and magnetic moments under pressure", "method": {"name": "r²SCAN+U (U = 2.3 eV on Co), from cells of slightly less and more volume with the shape and atoms relaxed, at 0 K", "program": "dft", "known_error": "In our tests of r²SCAN on nine mostly stiff crystals without moments, the gap's dE/d ln V was on average 1.0 eV from the measured one and its dE/dP 7 meV per GPa, though a soft crystal's error per GPa can be many times that, and those tests say nothing of a magnet's slopes."}, "notes": ["The remaining notes are on the crystal's structure and ground state.", "In our tests on five chlorides and bromides, the gap in r²SCAN with a U was up to 1.5 eV too narrow. We have tested no fluoride, whose gap may be several eV too narrow.", "r²SCAN+U can choose the wrong magnetic order, or give one to a crystal that really has none."], "caution": "Some of these results are doubtful; see the notes after them.", "values": {"gap_slope_with_pressure_meV_per_GPa": -2.8, "gap_slope_with_log_volume_eV": 0.19, "least_direct_gap_slope_with_log_volume_eV": 0.2, "log_moment_slope_with_log_volume": 0.01, "hydrostatic_bulk_modulus_GPa": 67.5}, "structure": {"cell": {"a": 7.923, "b": 7.282, "c": 9.875}, "sites": [["Sr", "4c", 0.1931, 0.25, 0.1099], ["Ca", "4c", 0.3789, 0.25, 0.7552], ["Co", "4c", 0.1795, 0.25, 0.4448], ["F", "4c", 0.1242, 0.25, 0.8625], ["F", "4c", 0.384, 0.25, 0.3566], ["F", "4c", 0.4638, 0.25, 0.9796], ["F", "8d", 0.1082, 0.0627, 0.3147], ["F", "8d", 0.2401, 0.5758, 0.0791]], "relaxed_in": "r²SCAN+U (U = 2.3 eV on Co)", "starting_structure": "a guess, made by putting other elements into another crystal's structure, and relaxing or resizing it with learned potentials"}, "ground_state": {"method": "r²SCAN+U", "program": "dft", "energy_above_hull_meV_per_atom": 5, "band_gap_eV": 2.75, "magnetic_order": "antiferromagnetic"}, "notes_on_the_results": {"notes": ["With 2% less and more volume (steps of 0.02 in ln V), and the shape and atoms relaxed, in the same magnetic order, the pressure changes by +1.42 and −1.29 GPa, which is a bulk modulus of 67.5 GPa. Each 1% of volume changes a by 0.43%, b by 0.32% and c by 0.25%.", "The r²SCAN+U gap changes by −4 meV when squeezed and by +4 meV when stretched, so dE/d ln V is 0.19 eV and dE/dP is −2.8 meV per GPa.", "The gap stays direct, so the least direct gap has nearly the same slope.", "The integral of the spin density's size, which is 0.41 μB per atom, changes by −0.01% when squeezed and by +0.01% when stretched, so d ln m/d ln V is 0.01.", "A slope of under 1 eV in the volume is within the method's error, so even its sign is unsure."]}, "run_times": {"this_property": ["r²SCAN+U relaxation in a fixed cell, 6 runs (40 atoms, 72 k-points, spin-polarised): from 69 s (2 steps) to 14 min (5 steps) on 16 vCPUs, summing to 32 min.", "r²SCAN+U single point with band energies, 3 runs (40 atoms, 72 k-points, spin-polarised): from 1.8 min to 4.6 min (both of those: bands at 39 k-points) on 16 vCPUs, summing to 11 min.", "Together these used 11 vCPU-hours."]}}